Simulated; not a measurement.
{"formula": "C8H16CuN8Pt", "space_group": "P-1", "property": "orbital make-up of the electronic states", "method": {"name": "r²SCAN+rVV10, with Löwdin's projections of the states", "program": "our DFT code", "known_error": "In our tests on 61 crystals, our DFT code and VASP agreed within 0.05 eV on a centre and 1 point on a share nine times in ten, but another choice of orbitals often changes a share by 10 to 60% of itself, and typically moves a centre by 0.1 eV, or by 0.3 for an early metal's d and 0.7 for a metal's p."}, "notes": ["Our DFT code projects the states on free atoms' orbitals, made orthogonal by Löwdin's method, and our own script averages over energy, so counts and shares are approximate.", "A shell's centre is the mean energy of the middle 80% of its filled states, over all its element's atoms, and its marks are the means around their 10% and 90% points. Its count includes its share of the bonds, so a formally empty shell has one too.", "Energies are from the valence-band top, and states are counted down to −12 eV. A shell may have gaps between its marks, so its centre is a mean and needn't be a level. Weight in a distant band can pull a mark far out, and the centre too.", "The shares of the highest filled and the lowest empty state are means over any states that are degenerate with them. Those within 0.3 eV can differ, since a flatter band nearby can outweigh that state.", "The rest of the states lies in shells that aren't named, such as most elements' outer s, or in no orbital, as between the atoms. Most metals' empty p shells aren't projected on, so their neighbours' counts and shares take in part of that weight.", "These states are calculated without spin–orbit coupling, which would split Pt 5d.", "The remaining notes are on the crystal's structure and ground state.", "Without a U, the gap in r²SCAN+rVV10 of a compound with moments on an open d shell can be several times too narrow.", "r²SCAN+rVV10 can choose the wrong magnetic order, or give one to a crystal that really has none."], "caution": "Some of these results are doubtful; see the notes after them.", "structure": {"cell": {"a": 6.407, "b": 6.986, "c": 8.009, "alpha": 106.79, "beta": 91.11, "gamma": 106.89}, "sites": [["Cu", "1a", 0, 0, 0], ["Pt", "1h", 0.5, 0.5, 0.5], ["C", "2i", 0.2219, 0.0623, 0.7051], ["C", "2i", 0.2942, 0.2728, 0.8469], ["C", "2i", 0.2699, 0.5836, 0.397], ["C", "2i", 0.3996, 0.2291, 0.3097], ["N", "2i", 0.1125, 0.2801, 0.9563], ["N", "2i", 0.1329, 0.6219, 0.3274], ["N", "2i", 0.1572, 0.8977, 0.7924], ["N", "2i", 0.3399, 0.0749, 0.1917], ["H", "2i", 0.0108, 0.7022, 0.1151], ["H", "2i", 0.0709, 0.7567, 0.705], ["H", "2i", 0.0774, 0.052, 0.6246], ["H", "2i", 0.1581, 0.4028, 0.0695], ["H", "2i", 0.2959, 0.8793, 0.8409], ["H", "2i", 0.3339, 0.4006, 0.7882], ["H", "2i", 0.3511, 0.0418, 0.6211], ["H", "2i", 0.4393, 0.2862, 0.9291]], "relaxed_in": "r²SCAN+rVV10", "starting_structure": "a measured one from the Crystallography Open Database"}, "values": {"filled_shells": {"Cu 3d": {"electrons_per_atom": 9.3, "centre_eV": -2.22, "lower_mark_eV": -4.5, "upper_mark_eV": -0.7}, "Pt 5d": {"electrons_per_atom": 8.6, "centre_eV": -3.52, "lower_mark_eV": -8.2, "upper_mark_eV": -1.8}, "C 2p": {"electrons_per_atom": 2.7, "centre_eV": -5.29, "lower_mark_eV": -8.8, "upper_mark_eV": -3.1}, "N 2p": {"electrons_per_atom": 3.8, "centre_eV": -4.9, "lower_mark_eV": -8.6, "upper_mark_eV": -2.3}, "H 1s": {"electrons_per_atom": 0.6, "centre_eV": -6.55, "lower_mark_eV": -10.3, "upper_mark_eV": -3.4}}, "shares_within_0.3_eV_of_the_valence_band_top_percent": {"N 2p": 52, "Cu 3d": 33, "H 1s": 3, "C 2p": 2, "the rest": 9}, "shares_within_0.3_eV_of_the_conduction_band_bottom_percent": {"Cu 3d": 56, "N 2p": 33, "H 1s": 2, "C 2p": 1, "the rest": 8}, "shares_of_the_highest_filled_state_percent": {"N 2p": 53, "Cu 3d": 33, "H 1s": 3, "C 2p": 2, "Pt 5d": 1, "the rest": 8}, "shares_of_the_lowest_empty_state_percent": {"Cu 3d": 55, "N 2p": 32, "C 2p": 2, "H 1s": 2, "the rest": 9}, "other_spins_edge_below_the_valence_band_top_eV": 0.43, "other_spins_edge_above_the_conduction_band_bottom_eV": 0.75, "top_and_bottom_have_opposite_spins": true}, "ground_state": {"method": "r²SCAN+rVV10", "program": "our DFT code", "energy_above_hull_meV_per_atom": 154, "magnetic_order": "ferromagnetic", "kind_of_order_is_decided_in_this_method": false}, "notes_on_the_results": {"notes": ["What a shell has below the lowest energy that is counted, as in the 2s bands of N, O and F, is left out, so its count can be short. That limit may run through a band here, so the marks and centres of H 1s may depend on it.", "The remaining notes are on the crystal's structure and ground state.", "Its volume ends 8% smaller than in the measured structure from which it began. The calculation leaves out thermal and zero-point expansion.", "The magnetic order is undecided, since the lowest states are too close to rank with confidence.", "The gap depends on the order: in r²SCAN+rVV10 and on the same k-points, another state, with opposed spins and no net moment, has a gap that is 0.06 eV wider."]}, "run_times": {"this_property": ["Our DFT code, r²SCAN+rVV10 single point with density of states (34 atoms, 4×4×4 k-mesh, 648-point k-mesh for the density of states, spin-polarised): 2.1 min on 16 vCPUs (AMD EPYC)."]}}